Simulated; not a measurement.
{"formula": "CuIn", "space_group": "P6/mmm", "property": "optical response and colour of a metal", "method": {"name": "r²SCAN", "program": "dft", "known_error": "In our tests on 21 metals, its reflectance near 633 nm missed the measured one by 4 percentage points in the median, but by 19 to 28 in copper, TiN and AuAl₂, and in an earlier test by 38 in VN."}, "notes": ["The spectrum is that of independent particles, without local fields or spin–orbit coupling. The free electrons' damping isn't calculated, but taken as 0.1 eV. The transitions between bands are smeared by 0.1 eV, and their lifetimes, which would smooth peaks and dips, are left out.", "A reflectance is a flat surface's at normal incidence, and the colour is that of its mirror reflection in daylight. They and ε are means over polarisations. The film is free-standing and has that mean ε, and the sunlight is AM1.5G. The sphere is far smaller than the wavelength, and a value for a range is a mean over photon energy. The dip is the lowest clear local minimum from 390 to 750 nm, and its place is only rough.", "r²SCAN puts the filled d bands of Cu too high, so any transitions from them begin too low, in a true metal by some tenths of an eV.", "The lowest plasmon is taken as the first energy at which ε₁ rises through zero with an ε₂ under 2, or under 5 if that zero is sharp. The strongest peak of energy loss can lie far higher. Over 8 eV ε₁ often grazes zero, so the plasmon can be many eV wide, and another zero could have counted. Its energy hasn't been tested against measurement."], "caution": "The crystal's structure or ground state is in some doubt; see the notes after the results.", "values": {"unscreened_plasma_energy_of_free_electrons_eV": 6.6, "least_unscreened_plasma_energy_over_polarisations_eV": 6.31, "polarisation_of_plasmon_and_onset": "along c", "lowest_plasmon_eV": 12.12, "interband_onset_eV": null, "reflectance_percent": {"450 nm": 74, "550 nm": 70, "633 nm": 69, "650 nm": 69}, "permittivity_at_633_nm": {"ε1": -13, "ε2": 24}, "dip_in_reflectance": {"wavelength_nm": 650, "reflectance_percent": 69}, "interband_ε2": {"0.5 eV": 45, "0.75 eV": 35, "1 eV": 57, "1.25 eV": 36, "1.5 eV": 29, "2 eV": 23, "3 eV": 7.9, "5 eV": 5.1}, "plasmonic_quality_−ε1/ε2_at_633_nm": 0.54, "colour_CIELAB": {"L*": 87, "a*": 1, "b*": -3, "C*": 3}, "sunlight_absorbed_by_an_opaque_piece_percent": 26, "daylight_through_a_10_nm_film_percent": 17, "width_of_hyperbolic_range_eV": 0.0, "absorption_of_a_small_sphere_in_water_um2_per_um3": {"400 to 700 nm": 12, "700 to 1350 nm": 3.3}, "mean_interband_ε2_from_800_to_2500_nm": 40}, "structure": {"cell": {"a": 5.317, "c": 4.5}, "sites": [["Cu", "3f", 0.5, 0, 0], ["In", "1a", 0, 0, 0], ["In", "2d", "1/3", "2/3", 0.5]], "relaxed_in": "r²SCAN", "starting_structure": "a calculated one from the Alexandria database"}, "ground_state": {"method": "r²SCAN", "program": "dft", "energy_above_hull_meV_per_atom": 0, "magnetic_order": "none"}, "notes_on_the_results": {"notes": ["The free electrons' plasma energy is 6.60 eV (6.3 across c and 7.1 along c). The plasmon is given for light polarised along c, where the crystal conducts best. With the transitions between bands, the lowest plasmon lies at 12.12 eV, where that polarisation's ε₁ rises through zero and ε₂, with the free electrons' part, is 0.56.", "Up to 8 eV, the mean ε₂ of the transitions between bands has a local peak of 57 at 1.0 eV. For light polarised along c, the ε₂ of the transitions between bands is already over 1 at 0.3 eV, the lowest energy that is looked at, so no onset is given. A clear window, in which it stays under 1 just above the plasmon, is looked for only where the plasmon lies under 5 eV.", "At 633 nm, depending on the polarisation, it reflects 66% across c and 75% along c, a contrast of 9 points.", "The absorption of a small sphere of it in water has no strong, clear peak between 0.5 and 5 eV, but rises to 103 μm² per μm³ by 5 eV. The sphere's plasmon needs ε₁ near −3.5 and a small ε₂.", "The remaining notes are on the crystal's structure and ground state.", "Learned potentials relaxed some other structures of this formula and put them higher, and DFT didn't calculate them, so one may still be lower."]}, "run_times": {"this_property": ["r²SCAN single point with independent-particle optics (6 atoms, 640 k-points, 33 empty bands): 8.6 min on 4 vCPUs (AMD EPYC)."]}}